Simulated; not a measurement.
{"formula": "BiRuS", "space_group": "P2_1/c", "property": "band gap under pressure", "method": {"name": "r²SCAN, from cells of slightly less and more volume with the shape and atoms relaxed, at 0 K", "program": "dft", "known_error": "In our tests of r²SCAN on nine mostly stiff crystals without moments, the gap's dE/d ln V was on average 1.0 eV from the measured one and its dE/dP 7 meV per GPa, though a soft crystal's error per GPa can be many times that."}, "notes": ["The slopes leave out spin–orbit coupling, which can change them.", "The remaining notes are on the crystal's structure and ground state.", "Without spin–orbit coupling, the gap in r²SCAN of a compound of Pb, Bi or Po can be far wider than the real one, as it is in PbTe and Bi₂Te₃."], "values": {"gap_slope_with_pressure_meV_per_GPa": 13.0, "gap_slope_with_log_volume_eV": -1.64, "least_direct_gap_slope_with_log_volume_eV": -1.52, "hydrostatic_bulk_modulus_GPa": 126}, "structure": {"cell": {"a": 6.388, "b": 6.267, "c": 6.367, "beta": 111.98}, "sites": [["Bi", "4e", 0.1489, 0.1317, 0.3689], ["Ru", "4e", 0.3056, 0.52, 0.3053], ["S", "4e", 0.3571, 0.6352, 0.6742]], "relaxed_in": "r²SCAN", "starting_structure": "a guess, made by putting other elements into another crystal's structure, and relaxing or resizing it with learned potentials"}, "ground_state": {"method": "r²SCAN", "program": "dft", "energy_above_hull_meV_per_atom": 0, "band_gap_eV": 0.48, "band_gap_with_spin_orbit_eV": 0.47, "magnetic_order": "none"}, "notes_on_the_results": {"notes": ["With 2% less and more volume (steps of 0.02 in ln V), and the shape and atoms relaxed, the pressure changes by +2.65 and −2.39 GPa, which is a bulk modulus of 126 GPa. Each 1% of volume changes a by 0.35%, b by 0.29% and c by 0.33%, and the angles too.", "The r²SCAN gap changes by +34 meV when squeezed and by −32 meV when stretched, so dE/d ln V is −1.64 eV and dE/dP is 13.0 meV per GPa.", "The least direct gap changes by +32 meV when squeezed and by −29 meV when stretched, so its dE/d ln V is −1.52 eV and its dE/dP is 12.1 meV per GPa."]}, "run_times": {"this_property": ["r²SCAN relaxation in a fixed cell, 7 runs (12 atoms, 180 k-points): from 14 s (3 steps) to 37 s (5 steps) on 16 vCPUs (AMD EPYC), summing to 2.5 min.", "r²SCAN single point with band energies, 3 runs (12 atoms, 96 k-points, bands at 63 k-points): 10 to 13 s each on 16 vCPUs (AMD EPYC), summing to 34 s.", "Together these used 49 vCPU-minutes."]}}